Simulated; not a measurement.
{"formula": "CoSe2", "space_group": "Pnnm", "property": "dilute substitutional solute", "of": {"solute": "Ta"}, "method": {"name": "r²SCAN supercell, relaxed in a fixed cell and corrected for its strain", "program": "dft", "known_error": "In pure non-magnetic metals, plain r²SCAN missed 22 measured heats of solution by 0.13 eV on average and up to 0.5, 32 changes of volume by 0.6 Å³ and up to 3.8, with transition metals' the worst, and 18 bindings with a vacancy by 0.07 eV and up to 0.2, and all three heats at saturation were 0.3 to 0.7 eV too high; no compound was checked; no magnet was checked in this functional."}, "notes": ["One atom of Ta took the place of one of Co or Se in a ferromagnetic supercell of 48 atoms that repeats every 9.7 Å, and the atoms were relaxed in the fixed cell. Each of two unlike sites was calculated.", "The remaining notes are on the crystal's structure and ground state.", "Without a U, r²SCAN can turn an insulating sulfide or selenide with moments into a metal, as r²SCAN did GaV₄S₈ in our tests, though most such metals had no gap in HSE06 either.", "r²SCAN can give a metal moments that are too large, or that the real one lacks, and can choose the wrong order."], "structure": {"cell": {"a": 4.859, "b": 5.875, "c": 3.659}, "sites": [["Co", "2a", 0, 0, 0], ["Se", "4g", 0.2055, 0.3749, 0]], "relaxed_in": "r²SCAN", "starting_structure": "a calculated one from the Materials Project"}, "values": {"replaces": "Co", "heat_of_solution_from_its_element_eV": -0.85, "chemical_potential_of_the_replaced_atom_for_that_heat_from_its_element_eV": -1.01, "heat_of_solution_at_saturation_eV": 2.16, "change_of_volume_Å3_per_solute_atom": 13.6, "solute_moment_μB": -0.2}, "ground_state": {"method": "r²SCAN", "program": "dft", "energy_above_hull_meV_per_atom": 0, "magnetic_order": "ferromagnetic"}, "notes_on_the_results": {"notes": ["Its heat of solution on Co is −0.85 eV, counted from bcc Ta (space group Im-3m), so dissolving it gives off heat. That is for the growth of the host that favours the solute most, with a chemical potential, counted from the element at 0 K, of −1.01 eV for Co, in equilibrium with elemental Se. The heat would be 1.15 eV on Se, in the growth that favours each. So those differences needn't be site preferences. The Ta prefers the site of Co to that of Se by 2.32 eV where the host is grown poorest in Co, and the site of Co to that of Se by 1.35 eV where it is poorest in Se. At saturation the heat on Co is 2.16 eV, with chemical potentials, counted from the elements at 0 K, of −2.36 eV for Ta and −0.36 eV for Co, in equilibrium with solid CoTaSe₄ (structure by analogy). That heat depends on how stable solid CoTaSe₄ really is, for which only a predicted structure was used. The higher the heat at saturation, the less dissolves.", "With the Ta on Co, relaxing moves the nearest atoms: 6 Se by 0.09 Å outwards. The Ta stays on the site, and as nearest neighbours has 6 Se at 2.53 Å. By the cell's stress and the host's bulk modulus, each atom of Ta would swell the crystal by 13.6 Å³, or 78% of a mean atom's volume. For the fixed cell's strain, 0.05 eV has been taken off its energy there. For a large misfit, larger cells changed the heats by up to 0.2 eV in our three tests, and may change them by more. The Ta has a moment of 0.23 μB, against the host's. It changes the crystal's net moment by −1.99 μB.", "On Se the Ta would change the volume by +0.0 Å³, has a moment of 0.11 μB against the host's, and has 3 Co at 2.36 to 2.45 Å and 1 Se at 2.49 Å.", "No site between the atoms was calculated. Each cell was relaxed again after the Ta had been pushed 0.3 Å off its place, so that no symmetry could hold it. That gained no more than 0.02 eV. A lower form may still have been missed. Zero-point motion and the entropy of vibrations are left out."]}, "run_times": {"this_property": ["Choice of a supercell: 3 s on 16 vCPUs (AMD EPYC).", "r²SCAN single point, 9 runs (spin-polarised): from 16 s (6 atoms, 1,536 k-points) to 5.9 min (48 atoms, 192 k-points) on 16 vCPUs (AMD EPYC), summing to 14 min.", "r²SCAN relaxation in a fixed cell, 6 runs (48 atoms, 3×3×3 k-mesh, spin-polarised): from 59 s (4 steps) to 4.4 min (7 steps) on 16 vCPUs (AMD EPYC), summing to 15 min.", "Together these used 7.9 vCPU-hours.", "Its runs, timed or not, include those on the perfect crystal, but not any shared ones behind its elements' energies and its competing phases."]}}